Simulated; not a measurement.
{"formula": "Mg4Ag15Ga", "space_group": "P4/mmm", "property": "electric field gradients and quadrupole couplings", "method": {"name": "r²SCAN", "program": "dft", "known_error": "In our tests on 74 crystals, 83 quadrupole couplings of various elements lay typically 10% from the measured ones, and within 25% four times in five, though small ones can be far off."}, "notes": ["The gradients are for atoms at rest. Vzz is the tensor's principal value of largest size. A coupling is the size of eQVzz/h, for the isotope's tabulated quadrupole moment Q (Stone, IAEA, INDC(NDS)-0833, 2021). A site's number counts its element's sites in the structure's order."], "caution": "Some of these results are doubtful; see the notes after them.", "values": {"sites": {"Mg1": {"Vzz_1e21_V_per_m2": 0.14, "asymmetry": 0.0, "isotope": "25Mg", "quadrupole_coupling_size_MHz": 0.671, "highest_NQR_line_MHz": 0.201}, "Mg2": {"Vzz_1e21_V_per_m2": 0.0}, "Ag1": {"Vzz_1e21_V_per_m2": -3.23, "asymmetry": 0.0}, "Ag2": {"Vzz_1e21_V_per_m2": -3.14, "asymmetry": 0.04}, "Ag3": {"Vzz_1e21_V_per_m2": -3.28, "asymmetry": 0.0}, "Ag4": {"Vzz_1e21_V_per_m2": -3.27, "asymmetry": 0.0}, "Ag5": {"Vzz_1e21_V_per_m2": -3.2, "asymmetry": 0.16}, "Ag6": {"Vzz_1e21_V_per_m2": -3.23, "asymmetry": 0.04}, "Ga": {"Vzz_1e21_V_per_m2": -0.89, "asymmetry": 0.0, "Vzz_axis": "along c", "isotope": "69Ga", "quadrupole_coupling_size_MHz": 3.66, "highest_NQR_line_MHz": 1.83}}}, "structure": {"cell": {"a": 4.108, "c": 20.568}, "sites": [["Mg", "2g", 0, 0, 0.1985], ["Mg", "2g", 0, 0, 0.3994], ["Ag", "1c", 0.5, 0.5, 0], ["Ag", "2e", 0, 0.5, 0.5], ["Ag", "2h", 0.5, 0.5, 0.1981], ["Ag", "2h", 0.5, 0.5, 0.3994], ["Ag", "4i", 0, 0.5, 0.0979], ["Ag", "4i", 0, 0.5, 0.2989], ["Ga", "1a", 0, 0, 0]], "relaxed_in": "r²SCAN", "starting_structure": "a calculated one from the Alexandria database"}, "ground_state": {"method": "r²SCAN", "program": "dft", "energy_above_hull_meV_per_atom": 10, "magnetic_order": "none"}, "notes_on_the_results": {"notes": ["At Ga, a coarser mesh of k-points changes the gradient by 21%.", "By Löwdin's projections, Ga's p orbital along the axis of Vzz holds 0.98 electrons, and the two across it 0.88 each on average. These counts move charge from anions to cations, so they compare only between sites with like neighbours, and to about 0.03 electron. In our tests an imbalance of under 0.2 electron followed the gradient poorly.", "At Mg2, Vzz is under 0.005 in size, and is counted as zero.", "At Mg1, Ag1, Ag2, Ag3, Ag4, Ag5 and Ag6, a coarser mesh of k-points may change the gradient by up to a quarter, or by 0.04 × 10²¹ V/m² where it is small."]}, "run_times": {"this_property": ["r²SCAN single point with electric field gradients, 2 runs (20 atoms): 13 s (512 k-points) and 23 s (288 k-points) on 16 vCPUs.", "r²SCAN single point (20 atoms, 676 k-points): 59 s on 16 vCPUs (Intel Xeon).", "Together these used 25 vCPU-minutes."]}}